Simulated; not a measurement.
{"series": "Thermal ALD on TiN(100) with N2H4", "what_changes": "the metal's precursor", "about": "These values are gathered from the members' own records, and the series may have further members that aren't given here. A pair of members is compared in the methods that have both. The methods disagree on it if two put it in opposite orders, each by more than any stated margin, and it's otherwise too close to tell if one is within that margin. Signs are counted likewise. A percentage is null where the mean size is within the margin. Agreement between methods doesn't show that they're right.", "quantities": [{"quantity": "the lowest temperature at which the film grows, limited or not, in K"}, {"quantity": "the lowest temperature at which the precursor by itself goes on depositing its metal, or a carbide, nitride, oxide or phosphide of it, in K", "methods_and_checks": ["Our own mean-field simulations of thermal ALD on one face of the film, every 25 °C from 50 to 650 °C, with rate constants from plane-wave DFT: rev-vdW-DF2's structures and vibrations, and each functional's single points. Doses are 10 Pa of the precursor for 2 s and 100 Pa of each co-reactant for 10 s. optB88-vdW is close kin to rev-vdW-DF2, and RPBE has no dispersion, which can give a molecule a false barrier to landing. The model has only the film's own surface and buries free carbon only where a quantity says so, so it can miss the decomposition that ends a real window. It assumes that by-products never return, so that an uphill cycle can run, that a dose of Si or B limits itself, and that just one layer of a compound film can react in a cycle, and mixes freely. It also assumes that H and a co-reactant's own species don't crowd the precursor's, though in DFT's layers they do. Many windows rest on that, so a note gives rev-vdW-DF2's value with shared crowding where it differs. Each cycle has its own list of steps, whose choice can change a carbon-bearing precursor's growth hundreds of times, and decide whether there is any. A full layer can jam, since a step's products need their whole size in it, which can give a false lack of growth. Growth can be very sensitive to those sizes: making one residue 7% smaller cut one cycle's a hundredfold, and giving fragments that differ only in H their own sizes, in place of one, moved some onsets by over 200 K, in several functionals alike. Growth counts as the film's where it's near its composition, the precursor doesn't go on depositing with its residues, and no one foreign solid stays favoured, with over one atom a nm² of its foreign elements on the face, through all the doses (in unlimited growth, the precursor's) of the last cycle, or of most of the last ones where they swing. One usually is after some dose, so a real film may be impure. Growth doesn't count as self-limited where a longer dose of the precursor, or of a co-reactant with Al or Zn, was found to raise the deposit steeply, to several layers. All four functionals put every checked deposition from a halide, a carbonyl or RuO4 too far uphill, by about half of its enthalpy's mean size, so a lack of growth, or etching, may be false even where they agree. This model missed our pass mark against published processes (70% of each outcome right, and temperatures within 50 K, better than guessing their median and 75% in order). So did an earlier version, whose cases guided its changes. It ran at its own doses, on flat faces, and is fitted to no case, but wasn't built blind to any. Growth counted, self-limited or not, at any temperature that the paper tried, unless one foreign solid stayed favoured. The figures are rev-vdW-DF2's. Its new cases are too few for a pass. Of 6 processes that grew the metal, it grew it in 3, but all of those are just old cases with one more dose. In 6 that grew an oxide or a nitride, it grew no metal, but nothing else either. For 7 precursors, its temperatures of decomposition were a mean 219 K from the published ones (42% of the absolute temperature; +162 K with its sign), or 120 K (23%; +40 K) if their carbon can become graphite, against 85 K for guessing their median. Many of the published ones are only upper bounds, and one is disputed. On the old cases, which are no test of the changes, it grew the metal in 19 of the 24 that did (RPBE in 4, and rev-vdW-DF2 in 2 if every adsorbate crowds every other), and wrongly in 3 of the 11 that didn't. It was off by 78 K (16%; +58 K) in 18 lowest reported temperatures of growth, against 47 K for guessing, and by 267 K (50%; +255 K) in 8 of decomposition, or 126 K (24%; +37 K) with graphite, against 86 K. Temperatures outside 50 to 650 °C count as those ends, and without graphite 9 of the 15 precursors didn't decompose below 650 °C. Most of the processes that grew the metal burn the ligands of Ru, Rh or Ir, and none confirms the model's growth from a chloride, or of a silicide or an aluminide. The model also missed our pass mark on published processes for Co, Cu, Ni, Pt, W and four nitrides, with no silicide or aluminide among them. They were listed beforehand, but the model was then changed after runs on closely related cycles, and a few weren't calculated. In rev-vdW-DF2 it grew the metal in 13 of 15 that did (7 if every adsorbate crowds every other, and 4 in RPBE), though two of those were only a Cu precursor's own decomposition. The count stayed at 13 until more of nitrogen's steps were added, which made it 14, but that came after these results had been seen, so the gain is no test. It grew the metal in just 2 of 12 more that had been set aside as poorer tests. It grew a conducting nitride in 2 of 10 that did, and only from 450 °C. Of 28 that gave an oxide, another nitride or nothing, it wrongly grew the conductor in 11 (4 with that crowding), and nothing in 14. With O₂ or O₃ as the only co-reactant, all 12 processes of Co, Cu, Ni and W really gave oxides, but it gave the metal in 7. It was off by a mean 122 K (23% of the absolute temperature; +89 K with its sign) in 11 lowest reported temperatures of growth, most of all on the nitrides, against 79 K for guessing their median. In 11 temperatures of decomposition, many only bounds and none on Cu or Ni, it was off by 264 K (51%; +264 K), or 135 K (26%; +84 K) with graphite, against 66 K. Those figures count as 650 °C the 2 that didn't grow below that, and the 7 that didn't decompose (1 with graphite)."], "members": [{"member": "Ti(C6H6)2", "note": "No temperature can be given in RPBE. On a nitride the model has only some of the states through which a real cycle may run, and the metal has to lose its halogens and organic ligands before it joins the film. That can decide the outcome, so a lack of growth may be false. Any metal from the precursor by itself grows at this compound face's rates, though it would soon cover the face, so such growth may be false. The precursor's carbon has no sink in the model's main runs, so any that stays shuts the face, and limits the growth by assumption. A lack of deposition by the precursor alone, or a window's upper end, is therefore no sign that it's stable. In the other limit, if its carbon can also become graphite with no barrier, which may be too easy, the precursor alone first goes on depositing at 475 °C in rev-vdW-DF2. Only bare C atoms and chains become graphite, so any other fragments can jam the face, and delay that by over 100 K.", "rev-vdW-DF2": 748.0, "r²SCAN+rVV10": 773.0, "optB88-vdW": 748.0}, {"member": "Ti(CH3)2Cp2", "note": "No temperature can be given in rev-vdW-DF2, r²SCAN+rVV10, optB88-vdW and RPBE. On a nitride the model has only some of the states through which a real cycle may run, and the metal has to lose its halogens and organic ligands before it joins the film. That can decide the outcome, so a lack of growth may be false. The precursor's carbon has no sink in the model's main runs, so any that stays shuts the face, and limits the growth by assumption. A lack of deposition by the precursor alone, or a window's upper end, is therefore no sign that it's stable. In the other limit, if its carbon can also become graphite with no barrier, which may be too easy, the precursor alone still stops up to 650 °C in rev-vdW-DF2. Other residues, or fragments that don't reach bare C, can still shut the face, so that is no sign of stability either."}, {"member": "Ti(CH3)Cl3", "note": "With shared crowding, 673 K. On a nitride the model has only some of the states through which a real cycle may run, and the metal has to lose its halogens and organic ligands before it joins the film. That can decide the outcome, so a lack of growth may be false. Any metal from the precursor by itself grows at this compound face's rates, though it would soon cover the face, so such growth may be false. The precursor's carbon has no sink in the model's main runs, so any that stays shuts the face, and limits the growth by assumption. A lack of deposition by the precursor alone, or a window's upper end, is therefore no sign that it's stable. In the other limit, if its carbon can also become graphite with no barrier, which may be too easy, the precursor alone first goes on depositing at 425 °C in rev-vdW-DF2. Only bare C atoms and chains become graphite, so any other fragments can jam the face, and delay that by over 100 K.", "r²SCAN+rVV10": 798.0, "RPBE": 873.0}, {"member": "Ti(CH3CH(CH3)O)4", "note": "No temperature can be given in RPBE. With shared crowding, 748 K. On a nitride the model has only some of the states through which a real cycle may run, and the metal has to lose its halogens and organic ligands before it joins the film. That can decide the outcome, so a lack of growth may be false. Any metal from the precursor by itself grows at this compound face's rates, though it would soon cover the face, so such growth may be false. The precursor's carbon has no sink in the model's main runs, so any that stays shuts the face, and limits the growth by assumption. A lack of deposition by the precursor alone, or a window's upper end, is therefore no sign that it's stable. In the other limit, if its carbon can also become graphite with no barrier, which may be too easy, the precursor alone first goes on depositing at 450 °C in rev-vdW-DF2. Only bare C atoms and chains become graphite, so any other fragments can jam the face, and delay that by over 100 K.", "r²SCAN+rVV10": 748.0}, {"member": "Ti(N(CH3)2)2Cl2", "note": "No temperature can be given in RPBE. On a nitride the model has only some of the states through which a real cycle may run, and the metal has to lose its halogens and organic ligands before it joins the film. That can decide the outcome, so a lack of growth may be false. What the precursor deposits by itself may be the film, or a solid that would soon cover the face, though it grows at this face's rates. The precursor's carbon has no sink in the model's main runs, so any that stays shuts the face, and limits the growth by assumption. A lack of deposition by the precursor alone, or a window's upper end, is therefore no sign that it's stable. In the other limit, if its carbon can also become graphite with no barrier, which may be too easy, the precursor alone first goes on depositing at 450 °C in rev-vdW-DF2. Only bare C atoms and chains become graphite, so any other fragments can jam the face, and delay that by over 100 K."}, {"member": "Ti(N(CH3)2)3Cp", "note": "No temperature can be given in RPBE. With shared crowding, none. On a nitride the model has only some of the states through which a real cycle may run, and the metal has to lose its halogens and organic ligands before it joins the film. That can decide the outcome, so a lack of growth may be false. What the precursor deposits by itself may be the film, or a solid that would soon cover the face, though it grows at this face's rates. The precursor's carbon has no sink in the model's main runs, so any that stays shuts the face, and limits the growth by assumption. A lack of deposition by the precursor alone, or a window's upper end, is therefore no sign that it's stable. In the other limit, if its carbon can also become graphite with no barrier, which may be too easy, the precursor alone first goes on depositing at 425 °C in rev-vdW-DF2. Only bare C atoms and chains become graphite, so any other fragments can jam the face, and delay that by over 100 K.", "r²SCAN+rVV10": 773.0, "optB88-vdW": 648.0}, {"member": "TiBr4", "note": "None up to 923 K in rev-vdW-DF2, r²SCAN+rVV10, optB88-vdW and RPBE. On a nitride the model has only some of the states through which a real cycle may run, and the metal has to lose its halogens and organic ligands before it joins the film. That can decide the outcome, so a lack of growth may be false."}, {"member": "TiCl4", "note": "None up to 923 K in rev-vdW-DF2, r²SCAN+rVV10, optB88-vdW and RPBE. On a nitride the model has only some of the states through which a real cycle may run, and the metal has to lose its halogens and organic ligands before it joins the film. That can decide the outcome, so a lack of growth may be false."}, {"member": "TiCpCl3", "note": "No temperature can be given in rev-vdW-DF2, r²SCAN+rVV10, optB88-vdW and RPBE. On a nitride the model has only some of the states through which a real cycle may run, and the metal has to lose its halogens and organic ligands before it joins the film. That can decide the outcome, so a lack of growth may be false. The precursor's carbon has no sink in the model's main runs, so any that stays shuts the face, and limits the growth by assumption. A lack of deposition by the precursor alone, or a window's upper end, is therefore no sign that it's stable. In the other limit, if its carbon can also become graphite with no barrier, which may be too easy, the precursor alone still stops up to 650 °C in rev-vdW-DF2. Other residues, or fragments that don't reach bare C, can still shut the face, so that is no sign of stability either."}, {"member": "TiF4", "note": "None up to 923 K in rev-vdW-DF2, r²SCAN+rVV10, optB88-vdW and RPBE. On a nitride the model has only some of the states through which a real cycle may run, and the metal has to lose its halogens and organic ligands before it joins the film. That can decide the outcome, so a lack of growth may be false."}, {"member": "TiI4", "note": "None up to 923 K in rev-vdW-DF2, r²SCAN+rVV10, optB88-vdW and RPBE. On a nitride the model has only some of the states through which a real cycle may run, and the metal has to lose its halogens and organic ligands before it joins the film. That can decide the outcome, so a lack of growth may be false."}]}, {"quantity": "the lowest temperature at which one dose of the precursor by itself leaves a C atom a nm² in broken ligands, in K", "methods_and_checks": ["Our own mean-field simulations of thermal ALD on one face of the film, every 25 °C from 50 to 650 °C, with rate constants from plane-wave DFT: rev-vdW-DF2's structures and vibrations, and each functional's single points. Doses are 10 Pa of the precursor for 2 s and 100 Pa of each co-reactant for 10 s. optB88-vdW is close kin to rev-vdW-DF2, and RPBE has no dispersion, which can give a molecule a false barrier to landing. The model has only the film's own surface and buries free carbon only where a quantity says so, so it can miss the decomposition that ends a real window. It assumes that by-products never return, so that an uphill cycle can run, that a dose of Si or B limits itself, and that just one layer of a compound film can react in a cycle, and mixes freely. It also assumes that H and a co-reactant's own species don't crowd the precursor's, though in DFT's layers they do. Many windows rest on that, so a note gives rev-vdW-DF2's value with shared crowding where it differs. Each cycle has its own list of steps, whose choice can change a carbon-bearing precursor's growth hundreds of times, and decide whether there is any. A full layer can jam, since a step's products need their whole size in it, which can give a false lack of growth. Growth can be very sensitive to those sizes: making one residue 7% smaller cut one cycle's a hundredfold, and giving fragments that differ only in H their own sizes, in place of one, moved some onsets by over 200 K, in several functionals alike. Growth counts as the film's where it's near its composition, the precursor doesn't go on depositing with its residues, and no one foreign solid stays favoured, with over one atom a nm² of its foreign elements on the face, through all the doses (in unlimited growth, the precursor's) of the last cycle, or of most of the last ones where they swing. One usually is after some dose, so a real film may be impure. Growth doesn't count as self-limited where a longer dose of the precursor, or of a co-reactant with Al or Zn, was found to raise the deposit steeply, to several layers. All four functionals put every checked deposition from a halide, a carbonyl or RuO4 too far uphill, by about half of its enthalpy's mean size, so a lack of growth, or etching, may be false even where they agree. This model missed our pass mark against published processes (70% of each outcome right, and temperatures within 50 K, better than guessing their median and 75% in order). So did an earlier version, whose cases guided its changes. It ran at its own doses, on flat faces, and is fitted to no case, but wasn't built blind to any. Growth counted, self-limited or not, at any temperature that the paper tried, unless one foreign solid stayed favoured. The figures are rev-vdW-DF2's. Its new cases are too few for a pass. Of 6 processes that grew the metal, it grew it in 3, but all of those are just old cases with one more dose. In 6 that grew an oxide or a nitride, it grew no metal, but nothing else either. For 7 precursors, its temperatures of decomposition were a mean 219 K from the published ones (42% of the absolute temperature; +162 K with its sign), or 120 K (23%; +40 K) if their carbon can become graphite, against 85 K for guessing their median. Many of the published ones are only upper bounds, and one is disputed. On the old cases, which are no test of the changes, it grew the metal in 19 of the 24 that did (RPBE in 4, and rev-vdW-DF2 in 2 if every adsorbate crowds every other), and wrongly in 3 of the 11 that didn't. It was off by 78 K (16%; +58 K) in 18 lowest reported temperatures of growth, against 47 K for guessing, and by 267 K (50%; +255 K) in 8 of decomposition, or 126 K (24%; +37 K) with graphite, against 86 K. Temperatures outside 50 to 650 °C count as those ends, and without graphite 9 of the 15 precursors didn't decompose below 650 °C. Most of the processes that grew the metal burn the ligands of Ru, Rh or Ir, and none confirms the model's growth from a chloride, or of a silicide or an aluminide. The model also missed our pass mark on published processes for Co, Cu, Ni, Pt, W and four nitrides, with no silicide or aluminide among them. They were listed beforehand, but the model was then changed after runs on closely related cycles, and a few weren't calculated. In rev-vdW-DF2 it grew the metal in 13 of 15 that did (7 if every adsorbate crowds every other, and 4 in RPBE), though two of those were only a Cu precursor's own decomposition. The count stayed at 13 until more of nitrogen's steps were added, which made it 14, but that came after these results had been seen, so the gain is no test. It grew the metal in just 2 of 12 more that had been set aside as poorer tests. It grew a conducting nitride in 2 of 10 that did, and only from 450 °C. Of 28 that gave an oxide, another nitride or nothing, it wrongly grew the conductor in 11 (4 with that crowding), and nothing in 14. With O₂ or O₃ as the only co-reactant, all 12 processes of Co, Cu, Ni and W really gave oxides, but it gave the metal in 7. It was off by a mean 122 K (23% of the absolute temperature; +89 K with its sign) in 11 lowest reported temperatures of growth, most of all on the nitrides, against 79 K for guessing their median. In 11 temperatures of decomposition, many only bounds and none on Cu or Ni, it was off by 264 K (51%; +264 K), or 135 K (26%; +84 K) with graphite, against 66 K. Those figures count as 650 °C the 2 that didn't grow below that, and the 7 that didn't decompose (1 with graphite)."], "members": [{"member": "Ti(C6H6)2", "note": "None up to 923 K in RPBE. Perhaps lower in r²SCAN+rVV10 and optB88-vdW. On a nitride the model has only some of the states through which a real cycle may run, and the metal has to lose its halogens and organic ligands before it joins the film. That can decide the outcome, so a lack of growth may be false. Any metal from the precursor by itself grows at this compound face's rates, though it would soon cover the face, so such growth may be false. The precursor's carbon has no sink in the model's main runs, so any that stays shuts the face, and limits the growth by assumption. A lack of deposition by the precursor alone, or a window's upper end, is therefore no sign that it's stable. In the other limit, if its carbon can also become graphite with no barrier, which may be too easy, the precursor alone first goes on depositing at 475 °C in rev-vdW-DF2. Only bare C atoms and chains become graphite, so any other fragments can jam the face, and delay that by over 100 K.", "rev-vdW-DF2": 348.0, "r²SCAN+rVV10": 323.0, "optB88-vdW": 323.0}, {"member": "Ti(CH3)2Cp2", "note": "None up to 923 K in RPBE. With shared crowding, 598 K. On a nitride the model has only some of the states through which a real cycle may run, and the metal has to lose its halogens and organic ligands before it joins the film. That can decide the outcome, so a lack of growth may be false. The precursor's carbon has no sink in the model's main runs, so any that stays shuts the face, and limits the growth by assumption. A lack of deposition by the precursor alone, or a window's upper end, is therefore no sign that it's stable. In the other limit, if its carbon can also become graphite with no barrier, which may be too easy, the precursor alone still stops up to 650 °C in rev-vdW-DF2. Other residues, or fragments that don't reach bare C, can still shut the face, so that is no sign of stability either.", "rev-vdW-DF2": 573.0, "r²SCAN+rVV10": 548.0, "optB88-vdW": 573.0}, {"member": "Ti(CH3)Cl3", "note": "None up to 923 K in RPBE. With shared crowding, 573 K. On a nitride the model has only some of the states through which a real cycle may run, and the metal has to lose its halogens and organic ligands before it joins the film. That can decide the outcome, so a lack of growth may be false. Any metal from the precursor by itself grows at this compound face's rates, though it would soon cover the face, so such growth may be false. The precursor's carbon has no sink in the model's main runs, so any that stays shuts the face, and limits the growth by assumption. A lack of deposition by the precursor alone, or a window's upper end, is therefore no sign that it's stable. In the other limit, if its carbon can also become graphite with no barrier, which may be too easy, the precursor alone first goes on depositing at 425 °C in rev-vdW-DF2. Only bare C atoms and chains become graphite, so any other fragments can jam the face, and delay that by over 100 K.", "rev-vdW-DF2": 498.0, "r²SCAN+rVV10": 498.0, "optB88-vdW": 523.0}, {"member": "Ti(CH3CH(CH3)O)4", "note": "None up to 923 K in rev-vdW-DF2 and RPBE. With shared crowding, 373 K. On a nitride the model has only some of the states through which a real cycle may run, and the metal has to lose its halogens and organic ligands before it joins the film. That can decide the outcome, so a lack of growth may be false. Any metal from the precursor by itself grows at this compound face's rates, though it would soon cover the face, so such growth may be false. The precursor's carbon has no sink in the model's main runs, so any that stays shuts the face, and limits the growth by assumption. A lack of deposition by the precursor alone, or a window's upper end, is therefore no sign that it's stable. In the other limit, if its carbon can also become graphite with no barrier, which may be too easy, the precursor alone first goes on depositing at 450 °C in rev-vdW-DF2. Only bare C atoms and chains become graphite, so any other fragments can jam the face, and delay that by over 100 K.", "r²SCAN+rVV10": 373.0, "optB88-vdW": 348.0}, {"member": "Ti(N(CH3)2)2Cl2", "note": "None up to 923 K in rev-vdW-DF2, optB88-vdW and RPBE. On a nitride the model has only some of the states through which a real cycle may run, and the metal has to lose its halogens and organic ligands before it joins the film. That can decide the outcome, so a lack of growth may be false. What the precursor deposits by itself may be the film, or a solid that would soon cover the face, though it grows at this face's rates. The precursor's carbon has no sink in the model's main runs, so any that stays shuts the face, and limits the growth by assumption. A lack of deposition by the precursor alone, or a window's upper end, is therefore no sign that it's stable. In the other limit, if its carbon can also become graphite with no barrier, which may be too easy, the precursor alone first goes on depositing at 450 °C in rev-vdW-DF2. Only bare C atoms and chains become graphite, so any other fragments can jam the face, and delay that by over 100 K.", "r²SCAN+rVV10": 598.0}, {"member": "Ti(N(CH3)2)3Cp", "note": "None up to 923 K in rev-vdW-DF2, optB88-vdW and RPBE. On a nitride the model has only some of the states through which a real cycle may run, and the metal has to lose its halogens and organic ligands before it joins the film. That can decide the outcome, so a lack of growth may be false. What the precursor deposits by itself may be the film, or a solid that would soon cover the face, though it grows at this face's rates. The precursor's carbon has no sink in the model's main runs, so any that stays shuts the face, and limits the growth by assumption. A lack of deposition by the precursor alone, or a window's upper end, is therefore no sign that it's stable. In the other limit, if its carbon can also become graphite with no barrier, which may be too easy, the precursor alone first goes on depositing at 425 °C in rev-vdW-DF2. Only bare C atoms and chains become graphite, so any other fragments can jam the face, and delay that by over 100 K.", "r²SCAN+rVV10": 648.0}, {"member": "TiCpCl3", "note": "None up to 923 K in RPBE. Perhaps lower in rev-vdW-DF2, r²SCAN+rVV10 and optB88-vdW. On a nitride the model has only some of the states through which a real cycle may run, and the metal has to lose its halogens and organic ligands before it joins the film. That can decide the outcome, so a lack of growth may be false. The precursor's carbon has no sink in the model's main runs, so any that stays shuts the face, and limits the growth by assumption. A lack of deposition by the precursor alone, or a window's upper end, is therefore no sign that it's stable. In the other limit, if its carbon can also become graphite with no barrier, which may be too easy, the precursor alone still stops up to 650 °C in rev-vdW-DF2. Other residues, or fragments that don't reach bare C, can still shut the face, so that is no sign of stability either.", "rev-vdW-DF2": 323.0, "r²SCAN+rVV10": 323.0, "optB88-vdW": 323.0}]}, {"quantity": "the lowest temperature at which the precursor by itself goes on depositing if its carbon can also become graphite with no barrier, in K", "methods_and_checks": ["Our own mean-field simulations of thermal ALD on one face of the film, every 25 °C from 50 to 650 °C, with rate constants from plane-wave DFT: rev-vdW-DF2's structures and vibrations, and each functional's single points. Doses are 10 Pa of the precursor for 2 s and 100 Pa of each co-reactant for 10 s. optB88-vdW is close kin to rev-vdW-DF2, and RPBE has no dispersion, which can give a molecule a false barrier to landing. The model has only the film's own surface and buries free carbon only where a quantity says so, so it can miss the decomposition that ends a real window. It assumes that by-products never return, so that an uphill cycle can run, that a dose of Si or B limits itself, and that just one layer of a compound film can react in a cycle, and mixes freely. It also assumes that H and a co-reactant's own species don't crowd the precursor's, though in DFT's layers they do. Many windows rest on that, so a note gives rev-vdW-DF2's value with shared crowding where it differs. Each cycle has its own list of steps, whose choice can change a carbon-bearing precursor's growth hundreds of times, and decide whether there is any. A full layer can jam, since a step's products need their whole size in it, which can give a false lack of growth. Growth can be very sensitive to those sizes: making one residue 7% smaller cut one cycle's a hundredfold, and giving fragments that differ only in H their own sizes, in place of one, moved some onsets by over 200 K, in several functionals alike. Growth counts as the film's where it's near its composition, the precursor doesn't go on depositing with its residues, and no one foreign solid stays favoured, with over one atom a nm² of its foreign elements on the face, through all the doses (in unlimited growth, the precursor's) of the last cycle, or of most of the last ones where they swing. One usually is after some dose, so a real film may be impure. Growth doesn't count as self-limited where a longer dose of the precursor, or of a co-reactant with Al or Zn, was found to raise the deposit steeply, to several layers. All four functionals put every checked deposition from a halide, a carbonyl or RuO4 too far uphill, by about half of its enthalpy's mean size, so a lack of growth, or etching, may be false even where they agree. This model missed our pass mark against published processes (70% of each outcome right, and temperatures within 50 K, better than guessing their median and 75% in order). So did an earlier version, whose cases guided its changes. It ran at its own doses, on flat faces, and is fitted to no case, but wasn't built blind to any. Growth counted, self-limited or not, at any temperature that the paper tried, unless one foreign solid stayed favoured. The figures are rev-vdW-DF2's. Its new cases are too few for a pass. Of 6 processes that grew the metal, it grew it in 3, but all of those are just old cases with one more dose. In 6 that grew an oxide or a nitride, it grew no metal, but nothing else either. For 7 precursors, its temperatures of decomposition were a mean 219 K from the published ones (42% of the absolute temperature; +162 K with its sign), or 120 K (23%; +40 K) if their carbon can become graphite, against 85 K for guessing their median. Many of the published ones are only upper bounds, and one is disputed. On the old cases, which are no test of the changes, it grew the metal in 19 of the 24 that did (RPBE in 4, and rev-vdW-DF2 in 2 if every adsorbate crowds every other), and wrongly in 3 of the 11 that didn't. It was off by 78 K (16%; +58 K) in 18 lowest reported temperatures of growth, against 47 K for guessing, and by 267 K (50%; +255 K) in 8 of decomposition, or 126 K (24%; +37 K) with graphite, against 86 K. Temperatures outside 50 to 650 °C count as those ends, and without graphite 9 of the 15 precursors didn't decompose below 650 °C. Most of the processes that grew the metal burn the ligands of Ru, Rh or Ir, and none confirms the model's growth from a chloride, or of a silicide or an aluminide. The model also missed our pass mark on published processes for Co, Cu, Ni, Pt, W and four nitrides, with no silicide or aluminide among them. They were listed beforehand, but the model was then changed after runs on closely related cycles, and a few weren't calculated. In rev-vdW-DF2 it grew the metal in 13 of 15 that did (7 if every adsorbate crowds every other, and 4 in RPBE), though two of those were only a Cu precursor's own decomposition. The count stayed at 13 until more of nitrogen's steps were added, which made it 14, but that came after these results had been seen, so the gain is no test. It grew the metal in just 2 of 12 more that had been set aside as poorer tests. It grew a conducting nitride in 2 of 10 that did, and only from 450 °C. Of 28 that gave an oxide, another nitride or nothing, it wrongly grew the conductor in 11 (4 with that crowding), and nothing in 14. With O₂ or O₃ as the only co-reactant, all 12 processes of Co, Cu, Ni and W really gave oxides, but it gave the metal in 7. It was off by a mean 122 K (23% of the absolute temperature; +89 K with its sign) in 11 lowest reported temperatures of growth, most of all on the nitrides, against 79 K for guessing their median. In 11 temperatures of decomposition, many only bounds and none on Cu or Ni, it was off by 264 K (51%; +264 K), or 135 K (26%; +84 K) with graphite, against 66 K. Those figures count as 650 °C the 2 that didn't grow below that, and the 7 that didn't decompose (1 with graphite)."], "members": [{"member": "Ti(C6H6)2", "note": "No temperature can be given in RPBE. On a nitride the model has only some of the states through which a real cycle may run, and the metal has to lose its halogens and organic ligands before it joins the film. That can decide the outcome, so a lack of growth may be false. Any metal from the precursor by itself grows at this compound face's rates, though it would soon cover the face, so such growth may be false. The precursor's carbon has no sink in the model's main runs, so any that stays shuts the face, and limits the growth by assumption. A lack of deposition by the precursor alone, or a window's upper end, is therefore no sign that it's stable. In the other limit, if its carbon can also become graphite with no barrier, which may be too easy, the precursor alone first goes on depositing at 475 °C in rev-vdW-DF2. Only bare C atoms and chains become graphite, so any other fragments can jam the face, and delay that by over 100 K.", "rev-vdW-DF2": 748.0, "r²SCAN+rVV10": 773.0, "optB88-vdW": 748.0}, {"member": "Ti(CH3)2Cp2", "note": "No temperature can be given in rev-vdW-DF2, r²SCAN+rVV10, optB88-vdW and RPBE. On a nitride the model has only some of the states through which a real cycle may run, and the metal has to lose its halogens and organic ligands before it joins the film. That can decide the outcome, so a lack of growth may be false. The precursor's carbon has no sink in the model's main runs, so any that stays shuts the face, and limits the growth by assumption. A lack of deposition by the precursor alone, or a window's upper end, is therefore no sign that it's stable. In the other limit, if its carbon can also become graphite with no barrier, which may be too easy, the precursor alone still stops up to 650 °C in rev-vdW-DF2. Other residues, or fragments that don't reach bare C, can still shut the face, so that is no sign of stability either."}, {"member": "Ti(CH3)Cl3", "note": "With shared crowding, 673 K. On a nitride the model has only some of the states through which a real cycle may run, and the metal has to lose its halogens and organic ligands before it joins the film. That can decide the outcome, so a lack of growth may be false. Any metal from the precursor by itself grows at this compound face's rates, though it would soon cover the face, so such growth may be false. The precursor's carbon has no sink in the model's main runs, so any that stays shuts the face, and limits the growth by assumption. A lack of deposition by the precursor alone, or a window's upper end, is therefore no sign that it's stable. In the other limit, if its carbon can also become graphite with no barrier, which may be too easy, the precursor alone first goes on depositing at 425 °C in rev-vdW-DF2. Only bare C atoms and chains become graphite, so any other fragments can jam the face, and delay that by over 100 K.", "r²SCAN+rVV10": 798.0, "RPBE": 873.0}, {"member": "Ti(CH3CH(CH3)O)4", "note": "No temperature can be given in RPBE. With shared crowding, 748 K. On a nitride the model has only some of the states through which a real cycle may run, and the metal has to lose its halogens and organic ligands before it joins the film. That can decide the outcome, so a lack of growth may be false. Any metal from the precursor by itself grows at this compound face's rates, though it would soon cover the face, so such growth may be false. The precursor's carbon has no sink in the model's main runs, so any that stays shuts the face, and limits the growth by assumption. A lack of deposition by the precursor alone, or a window's upper end, is therefore no sign that it's stable. In the other limit, if its carbon can also become graphite with no barrier, which may be too easy, the precursor alone first goes on depositing at 450 °C in rev-vdW-DF2. Only bare C atoms and chains become graphite, so any other fragments can jam the face, and delay that by over 100 K.", "r²SCAN+rVV10": 748.0}, {"member": "Ti(N(CH3)2)2Cl2", "note": "No temperature can be given in RPBE. On a nitride the model has only some of the states through which a real cycle may run, and the metal has to lose its halogens and organic ligands before it joins the film. That can decide the outcome, so a lack of growth may be false. What the precursor deposits by itself may be the film, or a solid that would soon cover the face, though it grows at this face's rates. The precursor's carbon has no sink in the model's main runs, so any that stays shuts the face, and limits the growth by assumption. A lack of deposition by the precursor alone, or a window's upper end, is therefore no sign that it's stable. In the other limit, if its carbon can also become graphite with no barrier, which may be too easy, the precursor alone first goes on depositing at 450 °C in rev-vdW-DF2. Only bare C atoms and chains become graphite, so any other fragments can jam the face, and delay that by over 100 K."}, {"member": "Ti(N(CH3)2)3Cp", "note": "No temperature can be given in RPBE. With shared crowding, none. On a nitride the model has only some of the states through which a real cycle may run, and the metal has to lose its halogens and organic ligands before it joins the film. That can decide the outcome, so a lack of growth may be false. What the precursor deposits by itself may be the film, or a solid that would soon cover the face, though it grows at this face's rates. The precursor's carbon has no sink in the model's main runs, so any that stays shuts the face, and limits the growth by assumption. A lack of deposition by the precursor alone, or a window's upper end, is therefore no sign that it's stable. In the other limit, if its carbon can also become graphite with no barrier, which may be too easy, the precursor alone first goes on depositing at 425 °C in rev-vdW-DF2. Only bare C atoms and chains become graphite, so any other fragments can jam the face, and delay that by over 100 K.", "r²SCAN+rVV10": 773.0, "optB88-vdW": 648.0}, {"member": "TiCpCl3", "note": "No temperature can be given in rev-vdW-DF2, r²SCAN+rVV10, optB88-vdW and RPBE. On a nitride the model has only some of the states through which a real cycle may run, and the metal has to lose its halogens and organic ligands before it joins the film. That can decide the outcome, so a lack of growth may be false. The precursor's carbon has no sink in the model's main runs, so any that stays shuts the face, and limits the growth by assumption. A lack of deposition by the precursor alone, or a window's upper end, is therefore no sign that it's stable. In the other limit, if its carbon can also become graphite with no barrier, which may be too easy, the precursor alone still stops up to 650 °C in rev-vdW-DF2. Other residues, or fragments that don't reach bare C, can still shut the face, so that is no sign of stability either."}]}, {"quantity": "the width of the film's window of self-limited growth up to 400 °C, in K (25 for each temperature in it)", "methods_and_checks": ["Our own mean-field simulations of thermal ALD on one face of the film, every 25 °C from 50 to 650 °C, with rate constants from plane-wave DFT: rev-vdW-DF2's structures and vibrations, and each functional's single points. Doses are 10 Pa of the precursor for 2 s and 100 Pa of each co-reactant for 10 s. optB88-vdW is close kin to rev-vdW-DF2, and RPBE has no dispersion, which can give a molecule a false barrier to landing. The model has only the film's own surface and buries free carbon only where a quantity says so, so it can miss the decomposition that ends a real window. It assumes that by-products never return, so that an uphill cycle can run, that a dose of Si or B limits itself, and that just one layer of a compound film can react in a cycle, and mixes freely. It also assumes that H and a co-reactant's own species don't crowd the precursor's, though in DFT's layers they do. Many windows rest on that, so a note gives rev-vdW-DF2's value with shared crowding where it differs. Each cycle has its own list of steps, whose choice can change a carbon-bearing precursor's growth hundreds of times, and decide whether there is any. A full layer can jam, since a step's products need their whole size in it, which can give a false lack of growth. Growth can be very sensitive to those sizes: making one residue 7% smaller cut one cycle's a hundredfold, and giving fragments that differ only in H their own sizes, in place of one, moved some onsets by over 200 K, in several functionals alike. Growth counts as the film's where it's near its composition, the precursor doesn't go on depositing with its residues, and no one foreign solid stays favoured, with over one atom a nm² of its foreign elements on the face, through all the doses (in unlimited growth, the precursor's) of the last cycle, or of most of the last ones where they swing. One usually is after some dose, so a real film may be impure. Growth doesn't count as self-limited where a longer dose of the precursor, or of a co-reactant with Al or Zn, was found to raise the deposit steeply, to several layers. All four functionals put every checked deposition from a halide, a carbonyl or RuO4 too far uphill, by about half of its enthalpy's mean size, so a lack of growth, or etching, may be false even where they agree. This model missed our pass mark against published processes (70% of each outcome right, and temperatures within 50 K, better than guessing their median and 75% in order). So did an earlier version, whose cases guided its changes. It ran at its own doses, on flat faces, and is fitted to no case, but wasn't built blind to any. Growth counted, self-limited or not, at any temperature that the paper tried, unless one foreign solid stayed favoured. The figures are rev-vdW-DF2's. Its new cases are too few for a pass. Of 6 processes that grew the metal, it grew it in 3, but all of those are just old cases with one more dose. In 6 that grew an oxide or a nitride, it grew no metal, but nothing else either. For 7 precursors, its temperatures of decomposition were a mean 219 K from the published ones (42% of the absolute temperature; +162 K with its sign), or 120 K (23%; +40 K) if their carbon can become graphite, against 85 K for guessing their median. Many of the published ones are only upper bounds, and one is disputed. On the old cases, which are no test of the changes, it grew the metal in 19 of the 24 that did (RPBE in 4, and rev-vdW-DF2 in 2 if every adsorbate crowds every other), and wrongly in 3 of the 11 that didn't. It was off by 78 K (16%; +58 K) in 18 lowest reported temperatures of growth, against 47 K for guessing, and by 267 K (50%; +255 K) in 8 of decomposition, or 126 K (24%; +37 K) with graphite, against 86 K. Temperatures outside 50 to 650 °C count as those ends, and without graphite 9 of the 15 precursors didn't decompose below 650 °C. Most of the processes that grew the metal burn the ligands of Ru, Rh or Ir, and none confirms the model's growth from a chloride, or of a silicide or an aluminide. The model also missed our pass mark on published processes for Co, Cu, Ni, Pt, W and four nitrides, with no silicide or aluminide among them. They were listed beforehand, but the model was then changed after runs on closely related cycles, and a few weren't calculated. In rev-vdW-DF2 it grew the metal in 13 of 15 that did (7 if every adsorbate crowds every other, and 4 in RPBE), though two of those were only a Cu precursor's own decomposition. The count stayed at 13 until more of nitrogen's steps were added, which made it 14, but that came after these results had been seen, so the gain is no test. It grew the metal in just 2 of 12 more that had been set aside as poorer tests. It grew a conducting nitride in 2 of 10 that did, and only from 450 °C. Of 28 that gave an oxide, another nitride or nothing, it wrongly grew the conductor in 11 (4 with that crowding), and nothing in 14. With O₂ or O₃ as the only co-reactant, all 12 processes of Co, Cu, Ni and W really gave oxides, but it gave the metal in 7. It was off by a mean 122 K (23% of the absolute temperature; +89 K with its sign) in 11 lowest reported temperatures of growth, most of all on the nitrides, against 79 K for guessing their median. In 11 temperatures of decomposition, many only bounds and none on Cu or Ni, it was off by 264 K (51%; +264 K), or 135 K (26%; +84 K) with graphite, against 66 K. Those figures count as 650 °C the 2 that didn't grow below that, and the 7 that didn't decompose (1 with graphite)."], "members": [{"member": "Ti(C6H6)2", "note": "With shared crowding, 50 K. On a nitride the model has only some of the states through which a real cycle may run, and the metal has to lose its halogens and organic ligands before it joins the film. That can decide the outcome, so a lack of growth may be false. Any metal from the precursor by itself grows at this compound face's rates, though it would soon cover the face, so such growth may be false. The precursor's carbon has no sink in the model's main runs, so any that stays shuts the face, and limits the growth by assumption. A lack of deposition by the precursor alone, or a window's upper end, is therefore no sign that it's stable. In the other limit, if its carbon can also become graphite with no barrier, which may be too easy, the precursor alone first goes on depositing at 475 °C in rev-vdW-DF2. Only bare C atoms and chains become graphite, so any other fragments can jam the face, and delay that by over 100 K. ", "rev-vdW-DF2": 100.0, "r²SCAN+rVV10": 125.0, "optB88-vdW": 150.0, "RPBE": 0.0}, {"member": "Ti(CH3)2Cp2", "note": "At 375 °C rev-vdW-DF2 favours solid C after Ti(CH3)2Cp2, by 0.88 eV an atom. The model keeps such atoms on top, for another dose to remove, so a real film may be less pure, or that solid. On a nitride the model has only some of the states through which a real cycle may run, and the metal has to lose its halogens and organic ligands before it joins the film. That can decide the outcome, so a lack of growth may be false. The precursor's carbon has no sink in the model's main runs, so any that stays shuts the face, and limits the growth by assumption. A lack of deposition by the precursor alone, or a window's upper end, is therefore no sign that it's stable. In the other limit, if its carbon can also become graphite with no barrier, which may be too easy, the precursor alone still stops up to 650 °C in rev-vdW-DF2. Other residues, or fragments that don't reach bare C, can still shut the face, so that is no sign of stability either.", "rev-vdW-DF2": 100.0, "r²SCAN+rVV10": 25.0, "optB88-vdW": 75.0, "RPBE": 0.0}, {"member": "Ti(CH3)Cl3", "note": "At 400 °C rev-vdW-DF2 favours solid C after Ti(CH3)Cl3, by 1.55 eV an atom. The model keeps such atoms on top, for another dose to remove, so a real film may be less pure, or that solid. On a nitride the model has only some of the states through which a real cycle may run, and the metal has to lose its halogens and organic ligands before it joins the film. That can decide the outcome, so a lack of growth may be false. Any metal from the precursor by itself grows at this compound face's rates, though it would soon cover the face, so such growth may be false. The precursor's carbon has no sink in the model's main runs, so any that stays shuts the face, and limits the growth by assumption. A lack of deposition by the precursor alone, or a window's upper end, is therefore no sign that it's stable. In the other limit, if its carbon can also become graphite with no barrier, which may be too easy, the precursor alone first goes on depositing at 425 °C in rev-vdW-DF2. Only bare C atoms and chains become graphite, so any other fragments can jam the face, and delay that by over 100 K.", "r²SCAN+rVV10": 0.0, "RPBE": 0.0}, {"member": "Ti(CH3CH(CH3)O)4", "note": "On a nitride the model has only some of the states through which a real cycle may run, and the metal has to lose its halogens and organic ligands before it joins the film. That can decide the outcome, so a lack of growth may be false. Any metal from the precursor by itself grows at this compound face's rates, though it would soon cover the face, so such growth may be false. The precursor's carbon has no sink in the model's main runs, so any that stays shuts the face, and limits the growth by assumption. A lack of deposition by the precursor alone, or a window's upper end, is therefore no sign that it's stable. In the other limit, if its carbon can also become graphite with no barrier, which may be too easy, the precursor alone first goes on depositing at 450 °C in rev-vdW-DF2. Only bare C atoms and chains become graphite, so any other fragments can jam the face, and delay that by over 100 K.", "rev-vdW-DF2": 0.0, "r²SCAN+rVV10": 0.0, "optB88-vdW": 0.0, "RPBE": 0.0}, {"member": "Ti(N(CH3)2)2Cl2", "note": "On a nitride the model has only some of the states through which a real cycle may run, and the metal has to lose its halogens and organic ligands before it joins the film. That can decide the outcome, so a lack of growth may be false. What the precursor deposits by itself may be the film, or a solid that would soon cover the face, though it grows at this face's rates. The precursor's carbon has no sink in the model's main runs, so any that stays shuts the face, and limits the growth by assumption. A lack of deposition by the precursor alone, or a window's upper end, is therefore no sign that it's stable. In the other limit, if its carbon can also become graphite with no barrier, which may be too easy, the precursor alone first goes on depositing at 450 °C in rev-vdW-DF2. Only bare C atoms and chains become graphite, so any other fragments can jam the face, and delay that by over 100 K.", "rev-vdW-DF2": 0.0, "r²SCAN+rVV10": 0.0, "optB88-vdW": 0.0, "RPBE": 0.0}, {"member": "Ti(N(CH3)2)3Cp", "note": "At 350 °C rev-vdW-DF2 favours solid C after Ti(N(CH3)2)3Cp, by 0.66 eV an atom. The model keeps such atoms on top, for another dose to remove, so a real film may be less pure, or that solid. On a nitride the model has only some of the states through which a real cycle may run, and the metal has to lose its halogens and organic ligands before it joins the film. That can decide the outcome, so a lack of growth may be false. What the precursor deposits by itself may be the film, or a solid that would soon cover the face, though it grows at this face's rates. The precursor's carbon has no sink in the model's main runs, so any that stays shuts the face, and limits the growth by assumption. A lack of deposition by the precursor alone, or a window's upper end, is therefore no sign that it's stable. In the other limit, if its carbon can also become graphite with no barrier, which may be too easy, the precursor alone first goes on depositing at 425 °C in rev-vdW-DF2. Only bare C atoms and chains become graphite, so any other fragments can jam the face, and delay that by over 100 K.", "rev-vdW-DF2": 75.0, "RPBE": 0.0}, {"member": "TiBr4", "note": "On a nitride the model has only some of the states through which a real cycle may run, and the metal has to lose its halogens and organic ligands before it joins the film. That can decide the outcome, so a lack of growth may be false. Whether the film grows up to 400 °C in rev-vdW-DF2 is reversed if a metal atom can join or leave the film with one halogen, as at a kink.", "rev-vdW-DF2": 0.0, "r²SCAN+rVV10": 0.0, "optB88-vdW": 0.0, "RPBE": 0.0}, {"member": "TiCl4", "note": "On a nitride the model has only some of the states through which a real cycle may run, and the metal has to lose its halogens and organic ligands before it joins the film. That can decide the outcome, so a lack of growth may be false. Whether the film grows up to 400 °C in rev-vdW-DF2 is reversed if a metal atom can join or leave the film with one halogen, as at a kink.", "rev-vdW-DF2": 0.0, "r²SCAN+rVV10": 0.0, "optB88-vdW": 0.0, "RPBE": 0.0}, {"member": "TiCpCl3", "note": "On a nitride the model has only some of the states through which a real cycle may run, and the metal has to lose its halogens and organic ligands before it joins the film. That can decide the outcome, so a lack of growth may be false. The precursor's carbon has no sink in the model's main runs, so any that stays shuts the face, and limits the growth by assumption. A lack of deposition by the precursor alone, or a window's upper end, is therefore no sign that it's stable. In the other limit, if its carbon can also become graphite with no barrier, which may be too easy, the precursor alone still stops up to 650 °C in rev-vdW-DF2. Other residues, or fragments that don't reach bare C, can still shut the face, so that is no sign of stability either.", "rev-vdW-DF2": 0.0, "r²SCAN+rVV10": 0.0, "optB88-vdW": 0.0, "RPBE": 0.0}, {"member": "TiF4", "note": "On a nitride the model has only some of the states through which a real cycle may run, and the metal has to lose its halogens and organic ligands before it joins the film. That can decide the outcome, so a lack of growth may be false.", "rev-vdW-DF2": 0.0, "r²SCAN+rVV10": 0.0, "optB88-vdW": 0.0, "RPBE": 0.0}, {"member": "TiI4", "note": "On a nitride the model has only some of the states through which a real cycle may run, and the metal has to lose its halogens and organic ligands before it joins the film. That can decide the outcome, so a lack of growth may be false. Whether the film grows up to 400 °C in rev-vdW-DF2 is reversed if a metal atom can join or leave the film with one halogen, as at a kink.", "rev-vdW-DF2": 0.0, "r²SCAN+rVV10": 0.0, "optB88-vdW": 0.0, "RPBE": 0.0}]}]}